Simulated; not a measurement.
{"material": "amorphous Ta₈₂Zr₁₈ oxide", "nominal_atomic_percent": {"O": 70.67, "Ta": 24.05, "Zr": 5.28}, "how_its_cells_were_made": "The learned potential PET-MAD-S 1.6 cooled 6 melts of about 100 atoms (starting temperature 4200 to 4500 K) at 92 to 99 K/ps, with its pressure corrected to DFT's, to 45% of their starting temperature, and then to 300 K in a few ps. VASP, in r²SCAN+rVV10 without spin, then relaxed each glass's atoms and volume at 0 K. Springs kept the hot anions from pairing. So fast a quench leaves more disorder than a real glass has, and the composition may really crystallise or unmix.", "cell": "Number 4 of 6. One cell's values scatter about the glass's.", "atoms_in_the_cell": {"O": 70, "Ta": 24, "Zr": 5}, "structure": {"method": "A learned potential's quench, last relaxed in r²SCAN+rVV10 by our DFT code.", "cubic_cell_side_angstrom": 11.024, "positions_angstrom": {"O": [[7.27, 2.74, 0.65], [9.66, 4.07, 10.88], [0.14, 4.15, 6.51], [2.39, 1.39, 3.23], [9.44, 0.17, 1.09], [2.06, 4.59, 10.74], [8.16, 7.53, 7.68], [0.78, 10.64, 1.86], [5.55, 3.24, 2.95], [0.91, 6.22, 1.31], [3.44, 10.15, 10.15], [7.35, 0.1, 6.8], [5.38, 1.67, 7.85], [5.86, 0.46, 10.0], [8.34, 7.66, 10.22], [7.19, 5.45, 11.0], [10.41, 0.25, 3.85], [10.8, 6.81, 6.58], [3.67, 1.77, 0.43], [1.72, 8.39, 0.41], [3.17, 4.67, 6.79], [7.22, 1.09, 4.31], [9.2, 2.36, 5.6], [3.58, 10.09, 1.71], [10.76, 6.47, 9.97], [2.77, 4.3, 2.59], [10.48, 2.72, 8.36], [9.67, 2.4, 2.38], [8.83, 5.06, 8.42], [7.66, 9.87, 9.09], [7.96, 4.13, 3.15], [1.79, 6.04, 4.85], [9.33, 9.19, 5.85], [8.81, 4.82, 5.57], [0.34, 2.74, 4.14], [4.62, 4.19, 8.77], [5.25, 9.04, 4.9], [4.01, 2.28, 5.59], [3.49, 6.63, 10.05], [2.44, 2.31, 8.21], [4.64, 4.21, 0.69], [2.2, 9.71, 4.14], [8.62, 0.85, 9.93], [1.76, 5.75, 8.5], [3.01, 7.46, 2.67], [4.72, 5.72, 4.42], [6.28, 3.65, 5.59], [6.01, 8.03, 10.73], [7.86, 2.54, 8.02], [1.05, 2.48, 1.13], [10.69, 4.98, 3.43], [6.45, 5.95, 2.32], [4.79, 0.5, 4.08], [1.11, 0.24, 9.08], [8.31, 9.95, 3.66], [5.67, 6.62, 8.27], [5.98, 0.03, 1.62], [1.44, 1.25, 6.01], [10.59, 9.55, 10.18], [9.41, 7.15, 4.0], [6.33, 8.44, 2.37], [1.64, 8.2, 8.87], [7.21, 6.97, 5.36], [3.32, 10.28, 6.65], [5.61, 9.23, 7.9], [10.2, 0.35, 7.05], [3.47, 7.26, 6.89], [9.06, 6.42, 1.28], [8.57, 8.97, 1.24], [0.08, 8.44, 2.63]], "Ta": [[7.15, 7.41, 1.07], [0.61, 1.36, 7.68], [1.2, 5.6, 6.67], [3.89, 5.88, 8.34], [10.45, 6.56, 2.49], [6.34, 4.23, 1.35], [9.86, 9.96, 2.54], [2.13, 9.2, 2.36], [3.96, 2.92, 7.46], [8.9, 9.95, 10.56], [6.81, 8.02, 8.86], [1.59, 6.56, 10.49], [4.42, 8.84, 6.52], [4.6, 0.16, 0.31], [9.03, 7.41, 5.92], [7.02, 0.85, 8.46], [9.59, 3.56, 4.05], [9.07, 5.69, 10.17], [2.76, 3.42, 0.91], [1.63, 9.62, 9.91], [9.2, 3.59, 7.21], [3.12, 5.86, 3.6], [5.71, 2.22, 4.48], [0.63, 1.53, 2.75]], "Zr": [[9.13, 2.24, 0.43], [8.89, 0.16, 5.5], [6.78, 5.32, 4.47], [6.24, 10.17, 3.4], [2.91, 0.44, 4.98]]}}, "density": {"method": "The volume that VASP's r²SCAN+rVV10 gave after the learned potential's quench.", "known_error": "It was 4% from the measured density (root mean square) in 45 oxide glasses and dense films.", "g_per_cm3": 7.34}, "thermal_conductivity": {"method": "Calculated by the harmonic theory of Allen and Feldman, in r²SCAN+rVV10 without spin, by our plane-wave PAW DFT code. That relaxed the cell's atoms again at its volume, to 0.003 eV/Å, and found its force constants by perturbation theory, at 500 eV and Γ. They were interpolated to 4×4×4 wavevectors, with the long-ranged forces of the Born charges. A mode's diffusivity sums its couplings to the others by the heat flux, and we gave that sum's delta function a Gaussian's standard deviation of 1.1 meV, which is four spacings of the lower half of the modes. The modes have Bose–Einstein statistics, and the structure is frozen at every temperature. Anharmonicity, the long free paths of sound waves, any electrons' heat and a film's interfaces are left out.", "known_error": "It usually reads low, and it failed its check on films. For about 55 bulk oxide glasses at room temperature, it gave a median 0.8 of the measured value, and 0.65 to 1.1 for eight in ten. About a quarter of those were measured as diffusivities, which we multiplied by our own heat capacities. For 19 oxide and nitride films the median was 0.8 too, but that range was 0.5 to 1.6, and it predicted the changes between one laboratory's films no better than assuming none. In–Zn and In–Ga–Zn oxides read 0.45 to 0.75, and no oxide of Hf or Zr could be checked. Other temperatures are nearly unchecked, and the cold values can be much lower still, as Si₃N₄'s was at 100 K.", "at_300_k_w_per_m_k": 0.726, "along_x_y_and_z_at_300_k_w_per_m_k": [0.715, 0.755, 0.708], "by_temperature_w_per_m_k": {"100 K": 0.387, "150 K": 0.517, "200 K": 0.609, "250 K": 0.676, "300 K": 0.726, "400 K": 0.792, "500 K": 0.831, "600 K": 0.855}}, "dielectric_response": {"method": "Perturbation theory in r²SCAN+rVV10 by our DFT code, on a shifted 2×2×2 mesh, with the ions' part from the harmonic modes at Γ. One soft mode can dominate that part in a cell.", "known_error": "These weren't themselves checked against measurements. In 356 oxide cells both constants were a median 2% above those of a method in VASP, whose static constant erred by about 25% against measured oxides. That one was 1.6 to 1.8 times too high for five of nine films with much La or Zr, and only 0.4 to 0.6 of the four highest measured constants, those of Nb₂O₅, SrTa₂O₆, LaLuO₃ and a bismuth borate.", "electronic_dielectric_constant": 4.39, "static_dielectric_constant": 17.9, "mean_born_charges_e": {"O": -2.48, "Ta": 6.08, "Zr": 5.61}}, "run_times": ["r²SCAN+rVV10 relaxation, perturbation theory with a field and Allen–Feldman sums in our DFT code (99 atoms): 615 s on 16 vCPUs (AMD EPYC)."]}